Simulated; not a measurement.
{"series": "Capture at the (+3/+2) level of Al_Hf in Hf₀.₅Zr₀.₅O₂ in hafnia's polar orthorhombic form, with Hf and Zr in alternate (001) planes, alone and with a neighbouring defect", "what_changes": "the neighbour", "about": "These values are gathered from the members' own records, and the series may have further members that aren't given here. A pair of members is compared in the methods that have both. The methods disagree on it if two put it in opposite orders, each by more than any stated margin, and it's otherwise too close to tell if one is within that margin. Signs are counted likewise. A percentage is null where the mean size is within the margin. Agreement between methods doesn't show that they're right.", "quantities": [{"quantity": "the level above the valence band, in eV", "methods_and_checks": ["DFT, in supercells of 120 to 224 sites, with the screened hybrid HSE06, r²SCAN with 1/ε∞ of exact exchange (DD-r²SCAN), the middle-range hybrid HISS and plain r²SCAN. Each has its own band edges and its own curves, along the line between the two charges' minima. A small v is a vacancy. HSE06's levels passed their lab check, missing 55 measured ones, mostly in Si, Ge and GaN, by 0.13 eV on average (10% of the gap), while HISS's and r²SCAN's failed it. HSE06's differences within a host missed by 0.14 eV, nearly their own mean size, its only three in oxides were about 0.4 eV too shallow, and no gate oxide or silicon nitride was checked."], "members": [{"member": "Al_Hf–C_O", "note": "It lies on site 2 of O's 4 kinds (2 Hf and 1 Zr at a mean 2.11 Å in the crystal). +2 is never the stable charge. Its own record has further notes. In Al_Hf–C_O(+3), Al has left its site. In Al_Hf–C_O(+3), C has left its site. In Al_Hf–C_O(+2), C has left its site.", "HSE06": 3.45, "DD-r²SCAN": 3.7, "HISS": 3.98, "r²SCAN": 2.54}, {"member": "Al_Hf–N_O", "note": "It lies on site 2 of O's 4 kinds (2 Hf and 1 Zr at a mean 2.11 Å in the crystal). +2 is never the stable charge. Its own record has further notes. In Al_Hf–N_O(+2), N has left its site.", "HSE06": 2.14, "DD-r²SCAN": 2.47, "HISS": 2.69, "r²SCAN": 1.28}], "agreement": {"margin": 0.03, "all methods": {"on_each_member's_sign": {"agree": 2, "disagree": 0}, "on_each_pair's_order": {"disagree": 0}}, "DD-r²SCAN against HSE06": {"on_each_member's_sign": {"agree": 2, "disagree": 0}, "on_each_pair's_order": {"disagree": 0}, "mean_difference": 0.29, "mean_absolute_difference_as_percent_of_the_mean_size": 10.4, "mean_absolute_difference_in_changes_between_members_as_percent_of_their_mean_size": 6.1}, "HISS against HSE06": {"on_each_member's_sign": {"agree": 2, "disagree": 0}, "on_each_pair's_order": {"disagree": 0}, "mean_absolute_difference_as_percent_of_the_mean_size": 19.3, "mean_absolute_difference_in_changes_between_members_as_percent_of_their_mean_size": 1.5}, "r²SCAN against HSE06": {"on_each_member's_sign": {"agree": 2, "disagree": 0}, "on_each_pair's_order": {"disagree": 0}, "mean_difference": -0.885, "mean_absolute_difference_as_percent_of_the_mean_size": 31.7, "mean_absolute_difference_in_changes_between_members_as_percent_of_their_mean_size": 3.8}}}, {"quantity": "the mean of the two charges' relaxation energies, in eV", "methods_and_checks": ["DFT, in supercells of 120 to 224 sites, with the screened hybrid HSE06, r²SCAN with 1/ε∞ of exact exchange (DD-r²SCAN), the middle-range hybrid HISS and plain r²SCAN. Each has its own band edges and its own curves, along the line between the two charges' minima. A small v is a vacancy. These missed their lab check: 20 in HSE06, mostly in GaN, were too large by 0.17 eV on average (53% of their mean), as an offset and not a factor, though changes within a host were good to 28%."], "members": [{"member": "Al_Hf–C_O", "note": "It lies on site 2 of O's 4 kinds (2 Hf and 1 Zr at a mean 2.11 Å in the crystal). +2 is never the stable charge. Its own record has further notes. In Al_Hf–C_O(+3), Al has left its site. In Al_Hf–C_O(+3), C has left its site. In Al_Hf–C_O(+2), C has left its site.", "HSE06": 1.5, "DD-r²SCAN": 1.58, "HISS": 1.66, "r²SCAN": 1.4}, {"member": "Al_Hf–N_O", "note": "It lies on site 2 of O's 4 kinds (2 Hf and 1 Zr at a mean 2.11 Å in the crystal). +2 is never the stable charge. Its own record has further notes. In Al_Hf–N_O(+2), N has left its site.", "HSE06": 1.57, "DD-r²SCAN": 1.61, "HISS": 1.68, "r²SCAN": 1.43}], "agreement": {"margin": 0.03, "all methods": {"on_each_member's_sign": {"agree": 2, "disagree": 0}, "on_each_pair's_order": {"agree": 0, "disagree": 0}}, "DD-r²SCAN against HSE06": {"on_each_member's_sign": {"agree": 2, "disagree": 0}, "on_each_pair's_order": {"agree": 0, "disagree": 0}, "mean_difference": 0.06, "mean_absolute_difference_as_percent_of_the_mean_size": 3.9, "mean_absolute_difference_in_changes_between_members_as_percent_of_their_mean_size": 57.1}, "HISS against HSE06": {"on_each_member's_sign": {"agree": 2, "disagree": 0}, "on_each_pair's_order": {"agree": 0, "disagree": 0}, "mean_difference": 0.135, "mean_absolute_difference_as_percent_of_the_mean_size": 8.8, "mean_absolute_difference_in_changes_between_members_as_percent_of_their_mean_size": 71.4}, "r²SCAN against HSE06": {"on_each_member's_sign": {"agree": 2, "disagree": 0}, "on_each_pair's_order": {"agree": 0, "disagree": 0}, "mean_difference": -0.12, "mean_absolute_difference_as_percent_of_the_mean_size": 7.8, "mean_absolute_difference_in_changes_between_members_as_percent_of_their_mean_size": 57.1}}}, {"quantity": "the classical barrier to capturing an electron, in eV, where the level is in the gap and the curves give one under 2.5", "methods_and_checks": ["DFT, in supercells of 120 to 224 sites, with the screened hybrid HSE06, r²SCAN with 1/ε∞ of exact exchange (DD-r²SCAN), the middle-range hybrid HISS and plain r²SCAN. Each has its own band edges and its own curves, along the line between the two charges' minima. A small v is a vacancy. These missed their lab check: half of 16 in HSE06 were 0.12 to 2.3 eV where the measured activation energy is under 0.09, so a high one doesn't show that the real capture is slow."], "members": [{"member": "Al_Hf–C_O", "note": "It lies on site 2 of O's 4 kinds (2 Hf and 1 Zr at a mean 2.11 Å in the crystal). +2 is never the stable charge. Its own record has further notes. In Al_Hf–C_O(+3), Al has left its site. In Al_Hf–C_O(+3), C has left its site. In Al_Hf–C_O(+2), C has left its site. DD-r²SCAN's, HISS's and r²SCAN's rest on an extended curve."}, {"member": "Al_Hf–N_O", "note": "It lies on site 2 of O's 4 kinds (2 Hf and 1 Zr at a mean 2.11 Å in the crystal). +2 is never the stable charge. Its own record has further notes. In Al_Hf–N_O(+2), N has left its site."}]}, {"quantity": "the classical barrier to capturing a hole, in eV, where the level is in the gap and the curves give one under 2.5", "methods_and_checks": ["DFT, in supercells of 120 to 224 sites, with the screened hybrid HSE06, r²SCAN with 1/ε∞ of exact exchange (DD-r²SCAN), the middle-range hybrid HISS and plain r²SCAN. Each has its own band edges and its own curves, along the line between the two charges' minima. A small v is a vacancy. These missed their lab check: half of 16 in HSE06 were 0.12 to 2.3 eV where the measured activation energy is under 0.09, so a high one doesn't show that the real capture is slow."], "members": [{"member": "Al_Hf–C_O", "note": "It lies on site 2 of O's 4 kinds (2 Hf and 1 Zr at a mean 2.11 Å in the crystal). +2 is never the stable charge. Its own record has further notes. In Al_Hf–C_O(+3), Al has left its site. In Al_Hf–C_O(+3), C has left its site. In Al_Hf–C_O(+2), C has left its site."}, {"member": "Al_Hf–N_O", "note": "It lies on site 2 of O's 4 kinds (2 Hf and 1 Zr at a mean 2.11 Å in the crystal). +2 is never the stable charge. Its own record has further notes. In Al_Hf–N_O(+2), N has left its site.", "HSE06": 0.06, "r²SCAN": 0.0}]}]}